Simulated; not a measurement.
{"formula": "SrLaFeTiO6", "space_group": "F-43m", "property": "infrared spectrum", "method": {"name": "r²SCAN+U (U = 2.5 eV on Fe and 1.4 eV on Ti), from the harmonic vibrations at Γ and the Born charges, with those charges from Berry phases, and with the electronic permittivity in HSE06", "program": "dft", "known_error": "In our tests of r²SCAN on 200 measured infrared and Raman lines of 41 crystals, half of the frequencies were within 1.6% and nine in ten within 7%, soft ones worst, but no intensity was compared with a measurement; none of those tests was on a magnet."}, "notes": ["In our tests HSE06's electronic permittivity was 5% below the measured one in MnO, and 7 to 25% below PBEsol+U's in four oxides.", "By symmetry, the optical modes are A1 + E, seen in Raman spectra alone; 6T2, seen in both Raman and infrared spectra; and 2T1, seen in neither.", "Only a few kinds of bond are examined in naming a mode's motion, so it may also stretch others.", "The magnetic order has less symmetry than the atoms, and the modes are averaged over its domains, so any splitting that it causes is left out.", "The lines are at their harmonic, transverse frequencies, and a negative one is imaginary. Stability away from Γ wasn't calculated. Intensities are areas, averaged over directions and for a mole of the formula as it's written. A relative one has the largest as 100, and is null where symmetry forbids the line. Only the main shares of the kinetic energy are given.", "The remaining notes are on the crystal's structure and ground state.", "In our tests on oxides, the gap in r²SCAN with a U missed measured ones by 0.5 eV on average, and was about as often too wide as too narrow.", "r²SCAN+U can choose the wrong magnetic order, or give one to a crystal that really has none."], "values": {"infrared_active_lines": 6, "strongest_line_cm-1": null, "as_calculated_for_the_unstable_structure": {"strongest_line_cm-1": 241, "its_intensity_km_per_mol": 5563, "total_intensity_km_per_mol": 14818, "highest_polar_longitudinal_frequency_cm-1": 765, "lines": [{"frequency_cm-1": -185, "symmetry": "T1", "relative_intensity": null, "raman_active": false, "kinetic_energy": "O 100%"}, {"frequency_cm-1": -13, "symmetry": "T2", "relative_intensity": 67, "raman_active": true, "kinetic_energy": "La 53%, O 43%"}, {"frequency_cm-1": 133, "symmetry": "T2", "relative_intensity": 17, "raman_active": true, "kinetic_energy": "Sr 77%"}, {"frequency_cm-1": 208, "symmetry": "T1", "relative_intensity": null, "raman_active": false, "kinetic_energy": "O 100%"}, {"frequency_cm-1": 241, "symmetry": "T2", "relative_intensity": 100, "raman_active": true, "kinetic_energy": "Fe 50%, O 25%, Ti 19%"}, {"frequency_cm-1": 387, "symmetry": "T2", "relative_intensity": 9, "raman_active": true, "kinetic_energy": "Ti 65%, Fe 34%"}, {"frequency_cm-1": 416, "symmetry": "T2", "relative_intensity": 0, "raman_active": true, "kinetic_energy": "O 98%"}, {"frequency_cm-1": 531, "symmetry": "E", "relative_intensity": null, "raman_active": true, "kinetic_energy": "O 100%", "motion": "stretches Fe–O and Ti–O"}, {"frequency_cm-1": 586, "symmetry": "T2", "relative_intensity": 73, "raman_active": true, "kinetic_energy": "O 97%", "motion": "stretches Ti–O and Fe–O"}, {"frequency_cm-1": 820, "symmetry": "A1", "relative_intensity": null, "raman_active": true, "kinetic_energy": "O 100%", "motion": "stretches Fe–O and Ti–O"}]}}, "structure": {"cell": {"a": 7.842}, "sites": [["Sr", "4a", 0, 0, 0], ["La", "4b", 0.5, 0.5, 0.5], ["Fe", "4c", 0.25, 0.25, 0.25], ["Ti", "4d", 0.75, 0.75, 0.75], ["O", "24g", 0.5029, 0.25, 0.25]], "relaxed_in": "r²SCAN+U (U = 2.5 eV on Fe and 1.4 eV on Ti)", "starting_structure": "a calculated one from the Materials Project"}, "ground_state": {"method": "r²SCAN+U", "program": "dft", "energy_above_hull_meV_per_atom": 43, "magnetic_order": "antiferromagnetic"}, "notes_on_the_results": {"notes": ["No line or strength counts as a value, since the structure is unstable.", "The Born charges, as means over directions and each element's atoms, are 2.54 for Sr, 4.45 for La, 4.50 for Fe, 6.15 for Ti and −2.94 for O. A line's dipole needn't follow from the mean Born charges, since their principal values run from −4.46 to −1.90 for O.", "An imaginary frequency means that in r²SCAN+U the crystal would distort along that vibration. Moving the atoms along the vibration at 185i cm⁻¹ would lower the space group to I-4, R3 or Cm, or further, depending on how its components are combined."]}, "run_times": {"this_property": ["r²SCAN+U finite-difference Γ-point phonons with their ground state (20 atoms, 64 k-points, spin-polarised): 9.2 min on 16 vCPUs (AMD EPYC).", "r²SCAN+U single point with Berry-phase polarisation, 12 runs (20 atoms, 6×6×6 k-mesh, spin-polarised): 87 s to 4.1 min each on 16 vCPUs, summing to 30 min.", "r²SCAN+U single point with Berry-phase polarisation, 5 runs (20 atoms, 6×6×6 k-mesh, spin-polarised): 20 to 28 s each on one H100 GPU, summing to 1.9 min.", "HSE06 single point (20 atoms, 25 k-points, spin-polarised): 40 s on 16 vCPUs (AMD EPYC).", "HSE06 DFPT permittivity and Born charges with their ground state (20 atoms, 25 k-points, spin-polarised): 3.2 min on 32 vCPUs (AMD EPYC).", "Together these used 12 vCPU-hours and 1.9 min of an H100."]}}